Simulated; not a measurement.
{"step": "Mo(PF2)* → Mo* + PF2*", "face": "Mo(110)", "about": "Part of a network of reactions for the thermal atomic layer deposition of Mo on itself. The slab was cut from the crystal at rev-vdW-DF2's lattice (a = 3.149 Å), and is 6.7 Å thick, with its lowest 50% of atoms held. In rev-vdW-DF2's tests of this slab with Cl, CO and an adatom, a finer k-mesh than the energies' moved an energy of adsorption by up to 0.03 eV (1.5%), a wider cell (where the site was the same) by 0.02 eV (0.8%), and more held layers by 0.02 eV (0.9%), where the percentages are of those energies' mean size. ", "method": "Plane-wave PAW DFT in our DFT code. rev-vdW-DF2 made the structures and vibrations, from starts that learned potentials proposed, and r²SCAN+rVV10, optB88-vdW and RPBE are single points on those structures. optB88-vdW is close kin to rev-vdW-DF2, so their agreement shows little, and RPBE has no dispersion, so it binds large fragments too weakly. A star marks what is adsorbed. Each fragment is alone in its cell on a clean face, where a film that grows is crowded and rough. Energies are electronic, with no zero-point energy unless they say so. The slab is Mo64, with its lowest 32 atoms held, in a cell of 1.12 nm² by 22.5 Å, with a dipole correction. Its k-mesh is 2×2 shifted for structures and 3×3 for energies, which are extrapolated from a Gaussian smearing of 0.2 eV. Each energy had a search for lower electronic states. rev-vdW-DF2's also tested for a magnet, and the other methods have spin only where it found one. Wavenumbers are with the slab held still, so by the reduced mass the stretch of a bond to one of its atoms is too low, by up to about half where that atom is much the lighter. Reactants and products are each at their lowest found, and apart, from runs that aren't among those timed here. Atoms count as bonded within 1.22 times the sum of their covalent radii plus 0.1 Å, and hollows of different stacking aren't told apart.", "search": "The learned potential PET-MAD began 18 scans and 40 guesses with the bonds half made, and refined the lowest, which it also tried at 24 other places. Another learned potential climbed from 32 copies of the lowest tops. DFT tried 3 of the lowest paths, and a lower one may exist. Moves between sites and conformers are taken to be faster than the step. One calculator jumped between all these structures, which is the likely cause of any warning on its trajectory's energy.", "known_errors": ["Against 15 barriers of small molecules on Ru, Rh, Ir and NiAl, derived from measurements (three are those of functionals that match molecular beams, one of them RPBE), the mean absolute error was 0.41 eV (46% of the mean size) in rev-vdW-DF2, 0.50 (55%) in r²SCAN+rVV10, 0.35 (39%) in optB88-vdW and 0.16 (18%) in RPBE. On average rev-vdW-DF2 put the 7 from the gas 0.56 eV (77%) too low, the 5 splittings on the surface 0.29 eV (31%) too low and the 3 recombinations 0.28 eV (22%) too high. In rev-vdW-DF2, 29 differences between them of over 0.2 eV (0.87 on average) were 58% off, and 86% had the right sign. So rev-vdW-DF2 missed our pass mark (0.2 eV and 25%, with differences under 50% off and 85% right in sign). RPBE met it. Trends between faces are barely tested. No measured case had a halogen, a precursor or a large ligand, or was on Mo or a silicide.", "In all 26 whole reactions that were checked against tabulated enthalpies (of metal halides, carbonyls and RuO₄), all four methods put the way from the gaseous precursor to the film too far uphill, by a mean 1.6 to 1.9 eV a molecule (47% to 57% of the mean size). Their spread doesn't show this error, and how it's shared among the steps is unknown.", "A random 162 steps were searched again on PET-MAD alone, about three times as hard and from another seed. In rev-vdW-DF2 its top was over 0.1 eV lower (about 14% of a typical barrier) in 24, and that much higher in 11. Only 10 of the lower ones were converged saddles that lead to the products, and those were at most 0.5 eV lower.", "As a test of the program alone, VASP made r²SCAN+rVV10 single points on the same structures for 1099 steps of smaller fragments without spin. Its barriers differed from our DFT code's by a mean 0.004 eV (0.6% of their mean size), and by at most 0.03."], "outcome": "The top is a saddle that was converged on DFT's forces, with a negative curvature along its mode. DFT relaxations from its two sides gave the structures before and after it. Those could stop at 0.05 eV/Å, so either may be a shelf and no true minimum.", "top_above_the_reactants_eV": {"rev-vdW-DF2": 0.15, "r²SCAN+rVV10": 0.15, "optB88-vdW": 0.14, "RPBE": 0.22, "range": "0.08 eV, 48% of their mean size (0.01 eV without RPBE)"}, "reaction_energy_eV": {"rev-vdW-DF2": -0.1, "r²SCAN+rVV10": -0.13, "optB88-vdW": -0.11, "RPBE": -0.11, "range": "0.03 eV, 27% of their mean size (0.03 eV without RPBE)", "signs": "agree"}, "rates": {"about": "By transition-state theory, at kT/h over the highest in free energy of the top and the two sides, with no tunnelling, diffusion or count of equivalent paths. Where two fragments meet, a constant is per site, and is to be multiplied by both coverages. The adsorbate's atoms vibrate harmonically on a rigid slab, with imaginary modes and those under 50 cm⁻¹ raised to that, which understates the entropy of what is loosely bound.", "°C": [200, 300, 400], "forward": {"rev-vdW-DF2_zero_point_change_to_the_top_eV": -0.01, "rev-vdW-DF2_prefactor_over_the_top_at_300_°C_per_s": "1.6e+12", "log10_rate_constant_per_s": {"rev-vdW-DF2": [10.7, 11.0, 11.2], "r²SCAN+rVV10": [10.8, 11.0, 11.2], "optB88-vdW": [10.9, 11.1, 11.3], "RPBE": [10.0, 10.4, 10.6], "range": [0.9, 0.7, 0.7], "range_without_RPBE": [0.2, 0.1, 0.1]}}, "backward": {"rev-vdW-DF2_zero_point_change_to_the_top_eV": -0.02, "rev-vdW-DF2_prefactor_over_the_top_at_300_°C_per_s": "2.2e+12", "log10_rate_constant_per_s": {"rev-vdW-DF2": [9.9, 10.4, 10.7], "r²SCAN+rVV10": [9.6, 10.1, 10.5], "optB88-vdW": [9.9, 10.3, 10.7], "RPBE": [9.0, 9.6, 10.0], "range": [0.9, 0.8, 0.7], "range_without_RPBE": [0.3, 0.3, 0.2]}}}, "in_rev-vdW-DF2": {"apart": {"Mo(PF2)*": "Mo to 4 Mo; P to 3 Mo", "Mo*": "Mo to 4 Mo", "PF2*": "P to 4 Mo"}, "along_the_path": {"before": {"eV_against_the_top_on_the_structures_mesh": -0.1, "parting_Mo1–P3_Å": 2.36, "bonded": "Mo to 4 Mo; P to 3 Mo; F to 1 Mo"}, "top": {"eV_against_the_top_on_the_structures_mesh": 0.0, "parting_Mo1–P3_Å": 2.61, "bonded": "Mo to 4 Mo; P to 3 Mo; F to 1 Mo"}, "after": {"eV_against_the_top_on_the_structures_mesh": -0.29, "parting_Mo1–P3_Å": 3.6, "bonded": "Mo to 4 Mo; P to 3 Mo"}}, "at_the_top": {"bonds_to_the_slab_Å": {"Mo1–Mo(s)": [2.42, 2.51, 2.52, 3.3], "P3–Mo(s)": [2.49, 2.5, 2.84], "F4–Mo(s)": [2.49]}, "own_bonds_Å": {"Mo1–P3": 2.61, "F2–P3": 1.62, "P3–F4": 1.71}, "bader_charge_e": -0.62, "bader_charges_e": {"Mo1": 0.11, "F2": -0.8, "P3": 0.86, "F4": -0.8}, "work_function_eV": {"clean": 4.84, "with_it": 4.85}, "d_band_centre_of_the_bonded_atoms_when_clean_eV": -0.21, "largest_move_of_a_slab_atom_Å": 0.14, "wavenumbers_cm-1": "37 72 97 116 130 153 183 195 231 333 551 733", "structure_Å": "Mo1 0.00 0.00 1.85; F2 1.91 -2.47 3.47; P3 1.17 -2.32 2.04; F4 -0.16 -3.27 2.50; Mo(s) -1.31 -0.91 0.03; Mo(s) -2.22 1.68 0.07; Mo(s) 1.50 -0.87 0.04; Mo(s) 0.50 1.69 0.04; Mo(s) -0.43 -3.52 0.03; Mo(s) 2.32 -3.44 0.13"}}, "doubts": ["Some of these results are doubtful; see the notes after them."], "notes_on_the_results": {"doubts": ["On a rigid slab the saddle has no imaginary mode, so its lowest one is left out of the rates."]}, "run_times": ["a search for a fragment's poses with the learned potential PET-MAD (68 atoms): 565 s on 16 vCPUs (AMD EPYC).", "a search for a step's saddles with the learned potential PET-MAD (68 atoms): 1,156 s on 16 vCPUs (AMD EPYC).", "rev-vdW-DF2 search for a saddle and its ends in our DFT code, with the learned potential PET-MAD choosing the steps, 2 runs (68 atoms): 626 to 976 s each on 16 vCPUs (AMD EPYC).", "rev-vdW-DF2 relaxation of a slab in our DFT code (64 atoms): 29 s on 16 vCPUs (AMD EPYC).", "rev-vdW-DF2 single point on a slab in our DFT code, with a search for lower electronic states, 3 runs (64 to 68 atoms): 19 to 575 s each on 16 vCPUs (AMD EPYC).", "r²SCAN+rVV10 single point on a slab in our DFT code, with a search for lower electronic states, 2 runs (64 to 68 atoms): 123 to 192 s each on 16 vCPUs (AMD EPYC).", "optB88-vdW single point on a slab in our DFT code, with a search for lower electronic states, 2 runs (64 to 68 atoms): 37 to 68 s each on 16 vCPUs (AMD EPYC).", "RPBE single point on a slab in our DFT code, with a search for lower electronic states, 2 runs (64 to 68 atoms): 32 to 67 s each on 16 vCPUs (AMD EPYC).", "searches for saddles and their ends with a learned potential, and not DFT (68 atoms): 25 s on one shared H100.", "rev-vdW-DF2 force constants of an adsorbate by finite differences in our DFT code (68 atoms): 420 s on 16 vCPUs (AMD EPYC)."]}